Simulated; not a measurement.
{"formula": "Ni7Pt3", "space_group": "Pmm2", "property": "plasma frequency and Fermi velocity", "method": {"name": "r²SCAN", "program": "The DFT code and BoltzTraP2 26.3.1", "known_error": "In our tests on 28 metals, its plasma frequencies missed the measured ones by 13% in the median and were mostly too high, most of all in the magnets Fe and FeSn, at 1.7 and 2.6 times the measured."}, "notes": ["BoltzTraP2 interpolated the bands from 1944 irreducible k-points. The sums over the Fermi surface are at 300 K, without spin–orbit coupling. The plasma frequency is Drude's, unscreened. All electrons are taken to have one mean free path λ, which isn't calculated. Correlations that make electrons heavier are left out.", "These are the figures of the magnetic order that is given, and can change much with that order.", "The remaining notes are on the crystal's structure and ground state.", "r²SCAN can give a metal moments that are too large, or that the real one lacks, and can choose the wrong order."], "values": {"plasma_frequency_eV": 5.75, "rms_fermi_velocity_1e5_m_per_s": 3.79, "resistivity_times_mean_free_path_1e-16_ohm_m2": 7.37, "lowest_plasma_frequency_eV": 5.16, "highest_plasma_frequency_eV": 6.59, "resistivity_times_mean_free_path_along_best_axis_1e-16_ohm_m2": 5.38, "resistivity_times_mean_free_path_along_worst_axis_1e-16_ohm_m2": 10.1, "spin_polarisation_of_current_percent": 36}, "structure": {"cell": {"a": 2.631, "b": 3.492, "c": 13.256}, "sites": [["Ni", "1a", 0, 0, 0], ["Ni", "1a", 0, 0, 0.1804], ["Ni", "1a", 0, 0, 0.3628], ["Ni", "1a", 0, 0, 0.5729], ["Ni", "1d", 0.5, 0.5, 0.0915], ["Ni", "1d", 0.5, 0.5, 0.2729], ["Ni", "1d", 0.5, 0.5, 0.9085], ["Pt", "1a", 0, 0, 0.806], ["Pt", "1d", 0.5, 0.5, 0.4666], ["Pt", "1d", 0.5, 0.5, 0.6781]], "relaxed_in": "r²SCAN", "starting_structure": "a calculated one from the Alexandria database"}, "ground_state": {"method": "r²SCAN", "program": "dft", "energy_above_hull_meV_per_atom": 70, "magnetic_order": "ferromagnetic"}, "notes_on_the_results": {"notes": ["The plasma frequency is 6.59 eV along a, 5.40 along b and 5.16 along c, with a root mean square of 5.75.", "The resistivity times λ is 5.38 × 10⁻¹⁶ Ω m² along a, 8.18 along b and 10.1 along c, with a harmonic mean of 7.37.", "The mean plasma frequency is 4.75 eV for the majority spin and 3.24 eV for the minority spin, which add in squares. In these sums the two spins have 0.18 and 0.89 states per eV and atom, with root-mean-square velocities of 7.60 and 2.34 × 10⁵ m/s. With one relaxation time, the current's spin polarisation is 36%, in favour of the majority spin.", "The remaining notes are on the crystal's structure and ground state.", "Another structure of this formula, one from Alexandria in space group C2/m, lies 65 meV per atom below the crystal."]}, "run_times": {"this_property": ["r²SCAN single point with band energies, 14 runs (10 atoms, 704 k-points, spin-polarised): from 59 s (bands at 120 k-points) to 1.9 min (bands at 324 k-points) on 16 vCPUs (AMD EPYC), summing to 18 min.", "BoltzTraP2, band interpolation and Boltzmann transport, 4 runs (10 atoms): from 35 s (35 bands, 741 irreducible k-points) to 54 s (35 bands, 1,944 irreducible k-points) on 4 vCPUs, summing to 2.9 min.", "Together these used 5.0 vCPU-hours."]}}